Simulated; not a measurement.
{"formula": "ReSe2Cl12", "space_group": "Fdd2", "property": "effective masses", "method": {"name": "r²SCAN+rVV10 without spin–orbit coupling or phonons, as the bare bands' conductivity masses, averaged over each edge's carriers at 300 K", "program": "The DFT code and BoltzTraP2 26.3.1"}, "notes": ["A carrier's mass is the harmonic mean over directions.", "The distance to the next band is the least at one k-point, among the states within 0.1 eV of the edge.", "Spin–orbit coupling on its heavy atoms can change the masses markedly.", "The moments are held in their order, which a real crystal may have lost at 300 K. Another order, even of nearly the same energy, can halve or double a heavy mass.", "Values are capped at 50 mₑ. A heavier mass is only rough, and the interpolation's noise can make it far too light.", "Coordinates of k are in the reciprocal axes of the conventional cell.", "The remaining notes are on the crystal's structure and ground state.", "Without a U, the gap in r²SCAN+rVV10 of a compound with moments on an open d shell can be several times too narrow.", "With spin–orbit coupling a gap in r²SCAN+rVV10 is usually too narrow, so it needn't be nearer the real one than the gap without.", "The magnetic orders were compared without spin–orbit coupling, which is strong on Re, and can change which is lowest.", "r²SCAN+rVV10 can choose the wrong magnetic order, or give one to a crystal that really has none."], "caution": "Some of these results are doubtful; see the notes after them.", "structure": {"cell": {"a": 11.461, "b": 12.486, "c": 21.237}, "sites": [["Re", "8a", 0, 0, 0], ["Se", "16b", 0.0083, 0.2211, 0.5831], ["Cl", "16b", 0.1152, 0.1655, 0.5043], ["Cl", "16b", 0.1184, 0.1545, 0.9995], ["Cl", "16b", 0.1216, 0.1609, 0.6587], ["Cl", "16b", 0.1184, 0.4236, 0.5795], ["Cl", "16b", 0.1211, 0.4065, 0.0796], ["Cl", "16b", 0.1203, 0.4195, 0.4237]], "relaxed_in": "r²SCAN+rVV10", "starting_structure": "a measured one from the Crystallography Open Database"}, "values": {"electron_mass_mₑ": 13, "electron_masses_by_direction_mₑ": {"along a": 8.9, "along b": 9.3, "along c": "over 50"}, "electron_density_of_states_mass_mₑ": 7.6, "effective_density_of_conduction_states_at_300_K_per_cm3": 5.3e+20, "conduction_bottom_at": "zone-boundary point k = (0, 0, 1)", "distance_to_the_next_conduction_band_of_its_spin_eV": 0.02, "hole_mass_mₑ": "over 50", "hole_masses_by_direction_mₑ": {"along b": 38, "along a": 48, "along c": "over 50"}, "hole_density_of_states_mass_mₑ": 15, "effective_density_of_valence_states_at_300_K_per_cm3": 1.5e+21, "valence_top_at": "zone-boundary point k = (0.5, 0.5, 0.5)", "distance_to_the_next_valence_band_of_its_spin_eV": 0.03}, "ground_state": {"method": "r²SCAN+rVV10", "program": "dft", "energy_above_hull_meV_per_atom": 0, "magnetic_order": "antiferromagnetic"}, "notes_on_the_results": {"notes": ["Electrons, whose edge lies at the zone-boundary point k = (0, 0, 1): 8.89 mₑ along a, 9.34 along b and 52 along c, with a harmonic mean of 12.6. Their density-of-states mass, with all bands and valleys, is 7.63 mₑ. At the edge's own wavevector, the next band of its spin lies 0.10 eV higher. Among the states within 0.1 eV of the edge, that vertical distance falls to about 0.02 eV.", "Holes, whose edge lies at the zone-boundary point k = (0.5, 0.5, 0.5): 37.6 mₑ along b, 48.0 along a and 110 along c, with a harmonic mean of 53. Their density-of-states mass, with all bands and valleys, is 15.3 mₑ. At the edge's own wavevector, the next band of its spin lies 0.06 eV lower. Among the states within 0.1 eV of the edge, that vertical distance falls to about 0.03 eV.", "The remaining notes are on the crystal's structure and ground state.", "The ground state's band edges weren't searched for again with spin–orbit coupling, so its gap with that may be too wide."], "on_the_method": {"known_error": "We have no test on magnets or on crystals of molecules or on bands as narrow as its electrons' and holes', whose masses depend strongly on the functional, and whose real carriers often hop as small polarons."}}, "run_times": {"this_property": ["r²SCAN+rVV10 single point with band energies, 4 runs (30 atoms, 63 k-points, spin-polarised): from 2.1 min (bands at 26 k-points) to 15 min (bands at 320 k-points) on 16 vCPUs, summing to 25 min.", "BoltzTraP2, band interpolation and Boltzmann transport (30 atoms, 16 bands, 180 irreducible k-points): 4 s on 4 vCPUs (AMD EPYC).", "Together these used 6.8 vCPU-hours."]}}